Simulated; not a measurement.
{"material": "amorphous SiO₂/largely crystalline HfO₂ with an oxide layer of 75% Sc and 25% Nb", "family": "dipole layers between amorphous silica and largely crystalline hafnia", "design": {"dopant": "Sc", "codopant": "Nb", "share": 25}, "added_cations_1e14_per_cm2": {"Nb": 1.81, "Sc": 5.44}, "method": "Learned potentials made this structure. NEP89 quenched the two films, and PET-MAD relaxed them, and then, with every mass set to 25 u, melted the middle of the stack at 5000 K, held it at 3200 K for 4.5 ps, cooled it to 1400 K in 9 ps and then to 100 K, and relaxed it. r²SCAN at 500 eV (PAW, Γ point, dipole correction) then relaxed it for up to 12 steps, towards 0.12 eV/Å. Atoms tagged 0 stayed where the potentials put them, and those tagged 2 moved as one body. The undoped stacks' and crystalline oxides' values were calculated beforehand in the DFT code, with the same PAW files. A threshold shift is the vacuum step of a blank, which is the same stack with a layer of HfO₂, less this stack's.", "check_against_measurements": "This method missed its check: for six elements, differences between mean shifts were 0.32 V off, where 0.25 was allowed and predicting no change gives 0.44. That supports a large change's direction, and not its size. The other quantities are unchecked. No measured shift was compared for Nb. Measured with Sc alone, in other stacks: −0.05 V for a whole film of its oxide, with fixed charge taken out (Adachi et al., ECS Transactions 11(4), 157, 2007).", "limits": "There is no silicon channel, gate metal or fixed charge, and the layer was put at the interface by hand. The potentials have no explicit long-range electrostatics. PET-MAD's energies favour large dipoles more than r²SCAN's do, so it probably exaggerates differences between layers. The slab's free faces can set its gap. The melt's height is fixed by an assumed volume for each oxide, which the added thickness mostly repeats.", "note": "This is one small glass. Its step scatters from glass to glass by 0.6 to 1.2 V, depending on the layer, so only the mean of many is a prediction. A state's shares are as the DFT code divides it among the atoms, and another division would give other shares.", "zero_of_the_shifts": "The blank only adds HfO₂ to HfO₂, which should shift nothing, yet its vacuum step lies 0.26 ± 0.05 V from that of the stack with no layer, for an unknown cause. So the zero of these shifts is unsure by about that much, and those from the blank were mostly more negative than the measured ones. This layer's mean shift is negative from the blank and positive from the stack with no layer, so the calculation doesn't show which way it moves a threshold.", "threshold_shift_of_all_cells_V": {"mean": -0.209, "standard_error": 0.058, "cells": 128, "mean_from_the_stack_with_no_layer": 0.055}, "r2SCAN": {"vacuum_step_hafnia_less_silica_eV": -1.499, "slab_gap_eV": 2.658, "highest_filled_state_shares": {"O": 0.95, "Si": 0.0, "Hf": 0.04, "Sc": 0.01, "Nb": 0.0}, "lowest_empty_state_shares": {"O": 0.3, "Si": 0.0, "Hf": 0.03, "Sc": 0.02, "Nb": 0.65}, "threshold_shift_V": -0.504, "largest_force_left_eV_per_angstrom": 0.053, "dopants": {"Nb": {"effective_coordination_number": 5.1, "oxygen_bond_angstrom": 1.949, "share_of_its_oxygens_on_Si": 0.11, "share_of_its_oxygens_on_Hf": 0.56}, "Sc": {"effective_coordination_number": 5.12, "oxygen_bond_angstrom": 2.086, "share_of_its_oxygens_on_Si": 0.39, "share_of_its_oxygens_on_Hf": 0.57}}, "Si_O_Si_bridges": 43, "oxygens_on_one_Si": 10, "O_O_bonds": 0}, "structure_from_the_learned_potentials": {"cell_angstrom": [10.5, 10.5, 30.0], "elements": "O O Si O Si Si Si O O O O Si O O O O O O O Si O Si O Si O Si Si O O Si O Si O O O O O Si O O Si O Si Si O O Si O O O O Si Si O O O Si O Si O O O O O O O O Si O Si Si O Hf O O Hf O Hf O O Hf O Hf O O O O O Hf Hf O O Hf O O O O Hf O O Hf O O O O O O O Hf Hf O O O O Hf O Hf O Hf Hf O O Hf Hf Hf O O Hf O O Hf O Hf O O O O Hf O Hf O O O O O O Sc O O O Nb O O O O O Sc O O Sc Sc Sc Sc O Nb O", "tags": "0111000110110110100101010110110110111100010001011111101100011000100111012211111112222121122112112121121111221221212222211222112122222111221121211111111111111111111111", "positions_angstrom": [[1.367, 3.552, 9.459], [10.42, 4.01, 11.626], [6.879, 4.778, 10.032], [4.072, 4.63, 12.632], [2.68, 0.043, 7.664], [1.785, 3.06, 7.963], [7.221, 2.867, 6.348], [4.529, 9.78, 13.332], [9.202, 10.492, 11.177], [1.906, 1.447, 7.896], [3.652, 8.599, 11.114], [3.81, 8.501, 12.709], [5.672, 4.278, 9.051], [5.011, 10.117, 16.05], [4.656, 7.124, 12.842], [3.459, 10.0, 9.01], [5.194, 7.198, 15.343], [0.466, 3.497, 7.038], [2.461, 7.602, 8.99], [6.657, 6.515, 14.9], [6.526, 1.433, 5.946], [0.937, 9.01, 13.475], [8.234, 2.994, 7.7], [7.724, 9.953, 10.953], [9.153, 5.465, 6.97], [5.288, 5.691, 12.517], [9.107, 2.674, 14.843], [6.089, 9.77, 7.18], [6.744, 0.66, 11.365], [6.406, 2.208, 11.736], [8.081, 5.749, 9.288], [0.271, 10.423, 10.893], [0.594, 1.463, 10.564], [5.876, 3.805, 6.561], [4.598, 4.522, 16.148], [1.074, 10.071, 12.255], [6.109, 5.722, 11.131], [0.984, 2.992, 10.92], [10.291, 7.312, 8.283], [7.688, 7.738, 7.758], [4.943, 3.433, 7.871], [6.463, 2.14, 13.348], [8.811, 6.591, 8.091], [9.366, 3.856, 6.818], [3.839, 0.305, 6.516], [2.348, 8.182, 13.415], [5.399, 0.698, 6.913], [2.24, 2.933, 11.917], [8.82, 6.06, 12.297], [10.055, 8.199, 13.202], [7.051, 8.344, 19.585], [9.676, 4.771, 12.873], [8.591, 7.594, 12.842], [5.242, 8.067, 8.97], [7.243, 3.388, 10.904], [8.755, 3.602, 13.571], [3.756, 8.474, 9.542], [8.5, 3.417, 5.428], [6.584, 8.789, 8.348], [4.794, 2.424, 11.435], [0.027, 5.344, 14.11], [1.533, 9.385, 7.367], [3.312, 3.668, 7.661], [7.314, 9.8, 9.397], [9.903, 3.396, 16.067], [0.505, 9.265, 9.76], [5.182, 1.82, 8.103], [0.456, 0.69, 15.572], [10.058, 1.417, 14.415], [3.719, 3.044, 12.488], [1.046, 8.33, 8.546], [3.627, 7.291, 17.427], [8.533, 9.651, 23.038], [5.035, 0.587, 24.565], [3.494, 1.842, 17.877], [0.342, 5.197, 16.084], [1.299, 5.576, 18.216], [8.197, 7.028, 18.286], [8.579, 9.651, 20.984], [4.3, 7.107, 20.157], [10.014, 2.006, 20.62], [10.28, 5.519, 22.756], [1.528, 4.4, 23.042], [3.283, 0.263, 22.753], [3.281, 5.511, 22.747], [9.411, 5.56, 17.711], [10.283, 0.268, 22.745], [5.306, 1.996, 16.116], [1.528, 0.967, 18.377], [6.783, 6.987, 24.138], [1.531, 0.585, 24.566], [9.848, 3.038, 18.872], [3.217, 9.137, 20.052], [1.528, 3.028, 24.516], [0.85, 9.744, 14.932], [2.109, 4.401, 15.738], [5.028, 3.029, 24.52], [10.219, 5.029, 19.572], [3.28, 2.985, 22.56], [6.98, 3.26, 18.12], [6.863, 3.491, 20.133], [8.53, 5.839, 24.572], [1.47, 9.535, 21.048], [1.406, 4.953, 20.838], [5.126, 4.115, 20.986], [2.12, 9.621, 18.135], [10.281, 8.242, 22.559], [6.782, 8.24, 22.555], [6.166, 7.094, 20.75], [10.282, 6.989, 24.144], [5.032, 5.838, 24.561], [1.72, 7.624, 19.647], [10.283, 2.992, 22.558], [9.388, 6.781, 20.128], [3.283, 6.984, 24.134], [3.282, 8.237, 22.551], [10.283, 1.736, 24.14], [6.784, 0.268, 22.748], [6.783, 1.734, 24.143], [3.556, 2.563, 20.338], [10.388, 0.342, 19.563], [8.533, 0.586, 24.566], [1.532, 9.651, 23.037], [3.282, 1.734, 24.144], [10.282, 8.722, 20.257], [8.719, 4.124, 20.896], [8.531, 8.281, 24.511], [2.77, 5.771, 19.623], [5.031, 8.279, 24.509], [8.534, 3.027, 24.513], [5.031, 4.396, 23.041], [6.783, 5.515, 22.75], [8.532, 4.403, 23.043], [7.976, 1.671, 20.367], [7.809, 2.236, 15.721], [3.497, 4.06, 19.071], [1.534, 8.279, 24.51], [5.033, 9.65, 23.037], [5.155, 9.533, 20.983], [6.856, 10.409, 20.134], [1.534, 5.838, 24.567], [6.948, 5.724, 19.532], [6.777, 2.989, 22.562], [9.84, 8.332, 18.228], [1.784, 1.431, 16.165], [3.737, 2.293, 13.95], [1.285, 7.856, 17.627], [10.154, 0.642, 16.997], [7.086, 0.479, 18.136], [1.47, 2.379, 20.104], [5.112, 8.454, 16.913], [3.077, 0.613, 19.943], [5.448, 1.699, 19.748], [4.801, 9.666, 18.486], [6.874, 8.116, 17.121], [1.416, 6.936, 15.899], [5.223, 0.881, 14.241], [7.293, 5.713, 16.145], [6.273, 5.376, 13.788], [3.351, 6.045, 15.78], [3.322, 2.876, 15.967], [8.638, 1.924, 17.624], [6.459, 3.847, 16.275], [7.678, 7.568, 14.205], [5.213, 0.982, 17.726], [7.734, 8.523, 11.781]]}, "structure_after_r2SCAN": {"cell_angstrom": [10.5, 10.5, 30.0], "elements": "O O Si O Si Si Si O O O O Si O O O O O O O Si O Si O Si O Si Si O O Si O Si O O O O O Si O O Si O Si Si O O Si O O O O Si Si O O O Si O Si O O O O O O O O Si O Si Si O Hf O O Hf O Hf O O Hf O Hf O O O O O Hf Hf O O Hf O O O O Hf O O Hf O O O O O O O Hf Hf O O O O Hf O Hf O Hf Hf O O Hf Hf Hf O O Hf O O Hf O Hf O O O O Hf O Hf O O O O O O Sc O O O Nb O O O O O Sc O O Sc Sc Sc Sc O Nb O", "tags": "0111000110110110100101010110110110111100010001011111101100011000100111012211111112222121122112112121121111221221212222211222112122222111221121211111111111111111111111", "positions_angstrom": [[1.367, 3.552, 9.459], [10.557, 4.016, 11.64], [6.909, 4.76, 10.006], [4.248, 4.586, 12.718], [2.68, 0.043, 7.664], [1.785, 3.06, 7.963], [7.221, 2.867, 6.348], [4.704, 9.75, 13.285], [9.268, 10.551, 11.147], [1.906, 1.447, 7.896], [3.723, 8.569, 11.109], [3.944, 8.485, 12.693], [5.672, 4.278, 9.051], [5.292, 10.159, 15.979], [4.743, 7.086, 12.865], [3.459, 10.0, 9.01], [5.466, 7.245, 15.302], [0.466, 3.497, 7.038], [2.461, 7.602, 8.99], [6.907, 6.552, 14.858], [6.526, 1.433, 5.946], [1.102, 9.042, 13.433], [8.234, 2.994, 7.7], [7.806, 9.961, 10.928], [9.153, 5.465, 6.97], [5.424, 5.677, 12.541], [9.412, 2.729, 14.812], [6.089, 9.77, 7.18], [6.823, 0.64, 11.418], [6.523, 2.22, 11.703], [8.081, 5.749, 9.288], [0.34, 10.441, 10.883], [0.704, 1.47, 10.573], [5.876, 3.805, 6.561], [4.918, 4.543, 16.023], [1.199, 10.088, 12.205], [6.176, 5.697, 11.124], [1.095, 2.99, 10.934], [10.291, 7.312, 8.283], [7.688, 7.738, 7.758], [4.943, 3.433, 7.871], [6.616, 2.24, 13.311], [8.811, 6.591, 8.091], [9.366, 3.856, 6.818], [3.839, 0.305, 6.516], [2.487, 8.198, 13.388], [5.399, 0.698, 6.913], [2.384, 2.96, 11.885], [9.005, 6.097, 12.266], [10.222, 8.237, 13.169], [7.433, 8.439, 19.479], [9.864, 4.829, 12.868], [8.772, 7.629, 12.792], [5.242, 8.067, 8.97], [7.338, 3.372, 10.827], [8.942, 3.69, 13.606], [3.756, 8.474, 9.542], [8.5, 3.417, 5.428], [6.584, 8.789, 8.348], [4.912, 2.415, 11.399], [0.272, 5.404, 14.059], [1.533, 9.385, 7.367], [3.312, 3.668, 7.661], [7.314, 9.8, 9.397], [10.178, 3.463, 16.044], [0.505, 9.265, 9.76], [5.182, 1.82, 8.103], [0.769, 0.762, 15.506], [10.433, 1.547, 14.334], [3.86, 3.023, 12.478], [1.046, 8.33, 8.546], [3.934, 7.307, 17.379], [8.915, 9.742, 22.928], [5.417, 0.677, 24.455], [3.857, 1.898, 17.808], [0.65, 5.254, 16.022], [1.641, 5.663, 18.11], [8.55, 7.122, 18.186], [8.955, 9.754, 20.88], [4.674, 7.185, 20.045], [10.406, 2.074, 20.527], [10.662, 5.61, 22.646], [1.91, 4.491, 22.932], [3.665, 0.354, 22.643], [3.663, 5.601, 22.637], [9.749, 5.64, 17.637], [10.665, 0.359, 22.635], [5.625, 2.025, 16.001], [1.892, 1.012, 18.296], [7.164, 7.077, 24.028], [1.912, 0.676, 24.456], [10.23, 3.127, 18.792], [3.583, 9.21, 19.97], [1.91, 3.118, 24.406], [1.06, 9.789, 14.881], [2.404, 4.43, 15.69], [5.409, 3.119, 24.41], [10.58, 5.117, 19.489], [3.662, 3.075, 22.45], [7.302, 3.33, 17.984], [7.227, 3.594, 20.0], [8.911, 5.93, 24.462], [1.835, 9.628, 20.946], [1.791, 5.035, 20.724], [5.493, 4.18, 20.874], [2.497, 9.675, 18.04], [10.663, 8.333, 22.449], [7.163, 8.331, 22.445], [6.533, 7.208, 20.651], [10.664, 7.08, 24.034], [5.414, 5.928, 24.451], [2.069, 7.701, 19.564], [10.665, 3.083, 22.448], [9.747, 6.873, 20.039], [3.664, 7.074, 24.024], [3.664, 8.327, 22.441], [10.665, 1.826, 24.03], [7.165, 0.358, 22.638], [7.164, 1.824, 24.033], [3.93, 2.65, 20.212], [10.756, 0.415, 19.46], [8.915, 0.676, 24.456], [1.914, 9.741, 22.927], [3.664, 1.824, 24.034], [10.655, 8.798, 20.164], [9.078, 4.223, 20.794], [8.913, 8.371, 24.401], [3.138, 5.861, 19.481], [5.413, 8.369, 24.399], [8.916, 3.118, 24.403], [5.413, 4.486, 22.931], [7.164, 5.606, 22.64], [8.914, 4.493, 22.933], [8.361, 1.77, 20.189], [8.138, 2.202, 15.658], [3.861, 4.148, 18.943], [1.916, 8.37, 24.4], [5.415, 9.74, 22.927], [5.546, 9.595, 20.881], [7.232, 10.499, 20.021], [1.916, 5.929, 24.457], [7.311, 5.825, 19.445], [7.159, 3.079, 22.452], [10.198, 8.405, 18.128], [2.124, 1.444, 16.106], [3.905, 2.234, 13.91], [1.636, 7.92, 17.531], [10.467, 0.721, 16.919], [7.431, 0.539, 18.022], [1.843, 2.441, 20.0], [5.409, 8.5, 16.855], [3.458, 0.678, 19.858], [5.821, 1.78, 19.644], [5.171, 9.726, 18.412], [7.173, 8.168, 17.03], [1.743, 6.979, 15.809], [5.438, 0.868, 14.162], [7.589, 5.75, 16.074], [6.499, 5.424, 13.745], [3.653, 6.068, 15.701], [3.638, 2.92, 15.91], [8.983, 2.002, 17.577], [6.783, 3.852, 16.102], [7.89, 7.63, 14.164], [5.569, 1.039, 17.631], [7.889, 8.522, 11.73]]}, "run_times": ["melt and quench of 2 cells with the learned potential PET-MAD, 64 runs (166 atoms): 2,977 to 4,756 s each on 4 vCPUs (AMD EPYC, Intel Xeon).", "r²SCAN relaxation, 128 runs (166 atoms): 106 to 1,069 s each on 16 vCPUs (AMD EPYC, Intel Xeon).", "HSE06 single point, 4 runs (166 atoms): 467 to 502 s each on 16 vCPUs (AMD EPYC)."]}